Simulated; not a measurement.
{"formula": "LiBaGaAs2", "space_group": "C2/m", "property": "electric field gradients and quadrupole couplings", "method": {"name": "r²SCAN", "program": "dft", "known_error": "In our tests on 74 crystals, 83 quadrupole couplings of various elements lay typically 10% from the measured ones, and within 25% four times in five, though small ones can be far off."}, "notes": ["The gradients are for atoms at rest. Vzz is the tensor's principal value of largest size. A coupling is the size of eQVzz/h, for the isotope's tabulated quadrupole moment Q (Stone, IAEA, INDC(NDS)-0833, 2021). A site's number counts its element's sites in the structure's order."], "caution": "Some of these results are doubtful; see the notes after them.", "values": {"sites": {"Li": {"Vzz_1e21_V_per_m2": 0.056, "asymmetry": 0.62, "isotope": "7Li", "quadrupole_coupling_size_MHz": 0.054, "highest_NQR_line_MHz": 0.029}, "Ba": {"Vzz_1e21_V_per_m2": -5.36, "asymmetry": 0.66, "isotope": "137Ba", "quadrupole_coupling_size_MHz": 30.6, "highest_NQR_line_MHz": 16.3}, "Ga": {"Vzz_1e21_V_per_m2": -2.14, "asymmetry": 0.01, "isotope": "69Ga", "quadrupole_coupling_size_MHz": 8.85, "highest_NQR_line_MHz": 4.43}, "As1": {"Vzz_1e21_V_per_m2": 13.7, "asymmetry": 0.81, "Vzz_axis": "along b", "isotope": "75As", "quadrupole_coupling_size_MHz": 103, "highest_NQR_line_MHz": 57.0}, "As2": {"Vzz_1e21_V_per_m2": -18.4, "asymmetry": 0.61, "Vzz_axis": "along b", "isotope": "75As", "quadrupole_coupling_size_MHz": 138, "highest_NQR_line_MHz": 73.1}}}, "structure": {"cell": {"a": 13.263, "b": 4.212, "c": 10.232, "beta": 122.23}, "sites": [["Li", "4i", 0.1437, 0, 0.4295], ["Ba", "4i", 0.3175, 0, 0.8499], ["Ga", "4i", 0.4663, 0, 0.3188], ["As", "4i", 0.0541, 0, 0.8406], ["As", "4i", 0.3378, 0, 0.4258]], "relaxed_in": "r²SCAN", "starting_structure": "a calculated one from the Alexandria database"}, "ground_state": {"method": "r²SCAN", "program": "dft", "energy_above_hull_meV_per_atom": 0, "magnetic_order": "none"}, "notes_on_the_results": {"notes": ["By Löwdin's projections, As1's p orbital along the axis of Vzz holds 1.14 electrons, and the two across it 1.40 each on average; As2's p orbital along the axis of Vzz holds 1.58 electrons, and the two across it 1.26 each on average. These counts move charge from anions to cations, so they compare only between sites with like neighbours, and to about 0.03 electron. In our tests such counts followed large changes of a gradient, but not always those of about 10%.", "Where the asymmetry is near 1, Vzz's sign and axis say little.", "The remaining notes are on the crystal's structure and ground state.", "At its size, the gap in r²SCAN is typically 20 to 40% too narrow, by our tests, and can be under half the real one."]}, "run_times": {"this_property": ["r²SCAN single point with electric field gradients (10 atoms, 180 k-points): 22 s on 4 vCPUs (Intel Xeon).", "r²SCAN single point (10 atoms, 180 k-points): 25 s on 4 vCPUs (Intel Xeon).", "Together these used 3.1 vCPU-minutes."]}}